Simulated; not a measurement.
{"formula": "NiAl2O4", "space_group": "Cm", "property": "refractive index and optical absorption", "method": {"name": "r²SCAN+U by independent particles, moved to HSE06's gap, without excitons, local fields, phonons or spin–orbit coupling", "program": "dft", "known_error": "We have no test on magnets, and in our tests on 54 other crystals with direct gaps over 1.2 eV, it missed the refractive index measured below the gap by 3% on average."}, "notes": ["In a magnet one shift for all transitions is crude, and those within an ion's own shell, which colour many such crystals, are missing.", "The onsets share the error of HSE06's gap. In our tests on 44 magnetic insulators of 3d metals, HSE06 missed the measured gap, mostly an edge of absorption, by 0.7 eV on average, and was usually too wide.", "The remaining notes are on the crystal's structure and ground state.", "In our tests on oxides of divalent Mn or Ni, the gap in r²SCAN with a U was mostly too narrow, by up to 1.8 eV.", "r²SCAN+U can choose the wrong magnetic order, or give one to a crystal that really has none."], "caution": "The crystal's structure or ground state is in some doubt; see the notes after the results.", "values": {"refractive_index_at_long_wavelengths": 1.79, "electronic_permittivity": 3.2, "refractive_index_at_589_nm": 1.81, "refractive_index_at_589_nm_by_polarisation": {"at 15° from c": 1.8, "along b": 1.81, "at 15° from a": 1.81}, "birefringence_at_long_wavelengths": 0.01, "birefringence_at_589_nm": 0.011, "abbe_number": 54, "onset_of_direct_absorption_at_1_per_μm_eV": 4.24, "onset_above_band_gap_eV": 0.01, "onset_of_direct_absorption_at_10_per_μm_eV": 5.92, "direct_absorption_at_589_nm_per_μm": 0, "efficiency_of_an_ideal_solar_cell_0.5_μm_thick_by_direct_absorption_percent": 0.0}, "measured": ["Measured on Ni(AlO2)2 (Fd-3m): refractive index 1.875 (at 589 nm)."], "structure": {"cell": {"a": 9.885, "b": 5.718, "c": 13.869, "beta": 90.09}, "sites": [["Ni", "2a", 0, 0, 0], ["Ni", "2a", -0.0063, 0, 0.6252], ["Ni", "2a", 0.1637, 0, 0.1669], ["Ni", "2a", 0.3277, 0, 0.3339], ["Ni", "2a", 0.494, 0, 0.4994], ["Ni", "2a", 0.835, 0, 0.834], ["Al", "2a", 0.3252, 0, 0.7068], ["Al", "2a", 0.3396, 0, 0.9584], ["Al", "2a", 0.6608, 0, 0.0443], ["Al", "2a", 0.6616, 0, 0.6629], ["Al", "2a", 0.6668, 0, 0.2879], ["Al", "2a", 0.9885, 0, 0.3786], ["Al", "4b", 0.084, 0.2479, 0.8348], ["Al", "4b", 0.2417, 0.2515, 0.4991], ["Al", "4b", 0.414, 0.2499, 0.1673], ["O", "2a", 0.0133, 0, 0.7661], ["O", "2a", 0.1609, 0, 0.4247], ["O", "2a", 0.1694, 0, 0.9112], ["O", "2a", 0.3187, 0, 0.5778], ["O", "2a", 0.3397, 0, 0.0884], ["O", "2a", 0.4933, 0, 0.2432], ["O", "2a", 0.5064, 0, 0.7505], ["O", "2a", 0.6583, 0, 0.9119], ["O", "2a", 0.667, 0, 0.4169], ["O", "2a", 0.807, 0, 0.5763], ["O", "2a", 0.8342, 0, 0.089], ["O", "2a", 0.9882, 0, 0.2464], ["O", "4b", 0.0708, 0.2528, 0.0884], ["O", "4b", 0.0947, 0.2697, 0.5822], ["O", "4b", 0.2374, 0.2609, 0.7486], ["O", "4b", 0.257, 0.2524, 0.244], ["O", "4b", 0.399, 0.2532, 0.4224], ["O", "4b", 0.4274, 0.2451, 0.912]], "relaxed_in": "r²SCAN+U (U = 2.4 eV on Ni)", "starting_structure": "a calculated one from the Materials Project"}, "ground_state": {"method": "r²SCAN+U", "program": "dft", "energy_above_hull_meV_per_atom": 28, "magnetic_order": "antiferromagnetic"}, "notes_on_the_results": {"notes": ["Every transition is moved up by 1.16 eV, which makes the least direct gap 4.24 eV, as in HSE06. That is also its band gap, to within 0.02 eV.", "The transition across r²SCAN+U's least direct gap is weak: its Kane energy 2|p|²/m is 0.06 eV, as a mean over polarisations. No transition at that point up to 3.0 eV higher has a mean Kane energy of 1 eV.", "Some polarisation reaches 1 per μm at 4.24 eV, and at 5.07 eV all of them do, a spread of 0.83 eV. The first polarisation lies along b and the last along b, 0° apart. In between, the strongest absorption falls back to 0.03 per μm, at 4.52 eV.", "Up to 11 eV, the mean ε₂, smoothed by 0.1 eV, has a peak of 2.1 at 7.9 eV.", "The remaining notes are on the crystal's structure and ground state.", "The crystal lies 28 meV per atom above another structure of this formula, one from OQMD in space group P4_122."]}, "run_times": {"this_property": ["HSE06 single point with band energies (84 atoms, 6 k-points, bands at 4 k-points, spin-polarised): 3.7 min on 32 vCPUs (AMD EPYC).", "r²SCAN+U single point with independent-particle optics (84 atoms, 60 k-points, 255 empty bands, k·p interpolation between the k-points, spin-polarised): 70 min on 32 vCPUs (AMD EPYC).", "r²SCAN+U single point with independent-particle optics (84 atoms, 60 k-points, 1 k-point for the optics, 175 empty bands, spin-polarised): 22 min on 16 vCPUs (AMD EPYC).", "Together these used 45 vCPU-hours."]}}